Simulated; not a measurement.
{"formula": "PbI2", "space_group": "P-3m1", "property": "Bader charges", "method": {"name": "r²SCAN+rVV10, with Bader's analysis of the density", "program": "our DFT code", "known_error": "In our tests on over 100 crystals, our DFT code's and VASP's mean charges of an element differed by 0.01 e in the median, and by about 0.3 e at most, in perchlorates, where our DFT code's match a calculation with all the electrons."}, "notes": ["A Bader charge is not an oxidation state: in a salt it's usually smaller, and in an alloy it also counts how the atoms share the space.", "Our own script averages the atoms' charges, and gives any maximum of the density on a bond between two like atoms of a non-metal or metalloid to those atoms.", "The values leave out spin–orbit coupling.", "The remaining notes are on the crystal's structure and ground state.", "Without spin–orbit coupling, the gap in r²SCAN+rVV10 of a halide of Tl or Pb is typically about 10% too narrow.", "With spin–orbit coupling a gap in r²SCAN+rVV10 is usually too narrow, so it needn't be nearer the real one than the gap without."], "values": {"mean_charges_e": {"Pb": 1.0, "I": -0.5}, "mean_basin_volumes_Å3": {"Pb": 26.8, "I": 49.7}}, "structure": {"cell": {"a": 4.56, "c": 7.053}, "sites": [["Pb", "1a", 0, 0, 0], ["I", "2d", "1/3", "2/3", 0.2667]], "relaxed_in": "r²SCAN+rVV10", "starting_structure": "a measured one from the Crystallography Open Database"}, "ground_state": {"method": "r²SCAN+rVV10", "program": "our DFT code", "energy_above_hull_meV_per_atom": 0, "magnetic_order": "none"}, "run_times": {"this_property": ["Our DFT code, r²SCAN+rVV10 single point with Bader charges (3 atoms, 384 k-points): 9 s on 4 vCPUs (AMD EPYC)."]}}